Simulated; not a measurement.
{"formula": "Zr2FeCo", "space_group": "Fm-3m", "property": "magnetocrystalline anisotropy and orbital moments", "method": {"name": "r²SCAN with spin–orbit coupling, by second variation with a local stand-in for r²SCAN's exchange–correlation kernel in the spins' response", "program": "dft", "known_error": "We haven't tested its orbital moments against measurements."}, "notes": ["Orbital moments are means over a site's atoms, within atomic spheres, in second variation, and positive where parallel to the atom's spin.", "The finest k-mesh has 512 points, with 49 empty bands and a smearing of 0.1 eV.", "The remaining notes are on the crystal's structure and ground state.", "r²SCAN puts the magnetic metals Cr, Fe and Co too low in energy beside many of their compounds, so one that has been made can seem unstable, most of all where that element is among its competing phases.", "r²SCAN can give a metal moments that are too large, or that the real one lacks, and can choose the wrong order."], "values": {"anisotropy_constant_MJ_per_m3": null, "spin_magnetisation_T": 0.22, "orbital_moments_μB": {"spins along a": {"Zr": -0.011, "Fe": 0.023, "Co": 0.052}}}, "structure": {"cell": {"a": 6.399}, "sites": [["Zr", "8c", 0.25, 0.25, 0.25], ["Fe", "4a", 0, 0, 0], ["Co", "4b", 0.5, 0.5, 0.5]], "relaxed_in": "r²SCAN", "starting_structure": "a calculated one from the Alexandria database"}, "ground_state": {"method": "r²SCAN", "program": "dft", "energy_above_hull_meV_per_atom": 48, "magnetic_order": "ferromagnetic"}, "notes_on_the_results": {"notes": ["Spin–orbit coupling is added to the collinear state by second variation. In r²SCAN the spin moments within atomic spheres are Zr −0.38, Fe 1.48, Co 1.38 μB.", "The crystal and its order are cubic, so to second order in the coupling no direction is favoured. The fourth-order constant that is left isn't calculated. In a metal it is usually some hundredths of a MJ/m³, but can be much more where an atom has a large orbital moment."]}, "run_times": {"this_property": ["r²SCAN single point with force-theorem magnetic anisotropy (4 atoms, 8×8×8 k-mesh, spin-polarised): 18 s on 4 vCPUs (AMD EPYC)."]}}